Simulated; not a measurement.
{"formula": "BeO", "space_group": "P6_3mc", "property": "the elastic constants, and the bulk, shear and Young's moduli", "method": {"name": "small strains, starting from the crystal as relaxed in MS2", "program": "VASP 6.6.1", "run_in": "MS2", "as_run": ["VASP strained the relaxed crystal, in MS2."], "in_general": "The cell is strained slightly along each independent direction, its atoms are relaxed, and the elastic constants are read from the stresses, in the ground state's own method and magnetic order. The moduli are Hill's means for a dense polycrystal at 0 K. They say how a perfect crystal gives at first, and nothing of when it yields or breaks. Our DFT code, VASP or ABINIT gives the forces and stresses, and our own scripts fit the constants to them. Outside our DFT code they also relax the atoms, and they correct VASP's stress for its cutoff."}, "notes": ["VASP strained the relaxed crystal, in MS2."], "values": {"bulk_modulus_in_GPa": 225, "shear_modulus_in_GPa": 166, "Young's_modulus_in_GPa": 399}, "structure": {"cell": {"a": 2.686, "c": 4.365}, "sites": [["Be", "2b", "1/3", "2/3", 0], ["O", "2b", "1/3", "2/3", 0.3776]], "relaxed_in": "MS2", "starting_structure": "a measured one from the Crystallography Open Database"}, "notes_on_the_results": {"notes": ["Elastic constants in GPa (atoms relaxed under strains of about 1%, x along a and y in the plane of a and b): C₁₁ = 461, C₁₂ = 124, C₁₃ = 89.2, C₃₃ = 500, C₄₄ = 146.", "A polycrystal, by Hill's mean: bulk modulus 225 GPa, shear modulus 166 GPa, Young's modulus 399 GPa, Poisson's ratio 0.20."]}, "run_times": {"this_calculation": ["The learned potential PET-OMat, finite-difference Hessian to precondition DFT's relaxation, 4 runs (4 atoms): 13 to 14 s each on 4 vCPUs (AMD EPYC), summing to 53 s.", "VASP, MS2 relaxation in a fixed cell for the elastic constants, 4 runs (4 atoms, 847 k-points): from 23 s (2 steps) to 2.2 min (3 steps) on 4 vCPUs (AMD EPYC), summing to 4.8 min.", "Together these used 23 vCPU-minutes."]}}